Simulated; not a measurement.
{"formula": "IrPd2Zn4", "space_group": "I4/mmm", "property": "Mössbauer parameters", "of": {"nucleus": "193Ir"}, "method": {"name": "r²SCAN", "program": "dft", "known_error": "These runs use's own PAW data, which differ from the ground state's."}, "notes": ["Spin–orbit coupling is left out, which can move the gradients at and beside Ir. In our tests it moved some heavy elements' by next to nothing, and Bi's in Bi₂Se₃ by over half."], "values": {"sites": {"Ir": {"isomer_shift_mm_per_s": -0.64, "quadrupole_splitting_mm_per_s": 1.89, "Vzz_1e21_V_per_m2": 12.2, "asymmetry": 0, "Vzz_axis": "along c"}}}, "structure": {"cell": {"a": 5.829, "c": 6.248}, "sites": [["Ir", "2a", 0, 0, 0], ["Pd", "4c", 0, 0.5, 0], ["Zn", "8f", 0.25, 0.25, 0.25]], "relaxed_in": "r²SCAN", "starting_structure": "a calculated one from the Alexandria database"}, "ground_state": {"method": "r²SCAN", "program": "dft", "energy_above_hull_meV_per_atom": 26, "magnetic_order": "none"}, "notes_on_the_results": {"notes": ["The parameters are for atoms at rest. Velocities are for the γ ray of 73 keV. The splitting has the sign of eQVzz, for the ground level's tabulated quadrupole moment Q of +751 mb (Stone, IAEA, INDC(NDS)-0833, 2021).", "By Löwdin's projections in the DFT code, Ir's d orbitals hold 8.58 electrons, and dxy + dx²−y² − (dxz + dyz)/2 − dz² is −0.18, with z along the axis of Vzz. These counts move charge from anions to cations, so they compare only between sites with like neighbours, and to about 0.03 electron. A positive imbalance makes Vzz more positive, but uneven p orbitals, which aren't counted, often outweigh it.", "The isomer shift is against Ir metal, from the density at the nucleus by a straight line that is fitted to the measured shifts of 7 sites. So few sites make the known error itself unsure, and five of them are complex ions, which we calculated in salts of our own choice."]}, "run_times": {"this_property": ["r²SCAN single point with electric field gradients (7 atoms, 16×16×16 k-mesh): 70 s on 4 vCPUs (Intel Xeon).", "r²SCAN single point with electric field gradients on a coarser k-mesh as a check (7 atoms, 12×12×12 k-mesh): 21 s on 4 vCPUs (Intel Xeon).", "r²SCAN single point (7 atoms, 864 k-points): 18 s on 4 vCPUs (AMD EPYC).", "Together these used 7.3 vCPU-minutes."]}}